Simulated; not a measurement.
{"material": "R-3m Ba₃Nb₂O₈(0001) on R-3c InF₃(01-12)", "family": "junctions of semiconductors and insulators", "design": {"substrate": "InF3", "film": "Ba3Nb2O8", "fit": 1}, "method": "One abrupt interface between two stoichiometric slabs in vacuum, at 0 K, with the film strained to the substrate. Indices are on the axes of each space group's standard setting. Each crystal was relaxed beforehand in r²SCAN+rVV10 in VASP. The learned potential PET-MAD ranked its faces and endings, and with D3 chose the arrangement, and but for magnetic metals and some other magnets set the film's thinning and inner displacements and each slab's far face, which DFT holds as they are. r²SCAN+rVV10 in our DFT code (PAW, 480 eV, dipole correction) relaxed up to 6 Å on each side of the interface, and the same atoms of each slab alone, for up to three pairs of endings. The values are those of the pair with the highest work of separation less the cost of its two cuts, which is the potential's less what the bare slabs gain in DFT. That pair's bare substrate is then looked up in a table, made once beforehand, of the slabs that this library's calculations relaxed for the same cut of that face. The lowest in the same cell and on the same k-mesh is taken, unless one on another mesh, or in a smaller cell that tiles this one, is clearly lower. Any with more paired anions is passed over. Here that gives none that is over 0.05 J/m² lower than the search's own. The bare film is the search's own, and may not be its lowest. The film is then joined to the relaxed bare substrate again, as it is wherever under 0.5 J/m² of work is left. On that build the new cell ends 0.58 J/m² below the first, so it's reported, and its positions from the learned potential are that placing's. The single points of both bare slabs are then that build's too, as are the bulk runs that line the slabs up. HSE06's edges are from an earlier build, and keep the places that they have there against the middle of r²SCAN+rVV10's gap. Band edges are those of the unstrained bulk crystals in HSE06, plus any spin–orbit shift, lined up by the atoms' potentials in each slab's middle, and followed to the interface along any field there. The spin–orbit shifts of InF₃ and Ba₃Nb₂O₈ are from r²SCAN in VASP.", "check_against_measurements": {"summary": "The valence offsets were compared with published measurements on 103 pairs, whatever face was measured, and the conduction offsets on 40, many of them derived from measured gaps. They were 0.91 and 0.93 eV off (root mean square). Half of the valence offsets were within 0.38 eV, but 19 missed by over 1 eV, and the worst by 3.9 eV. Sorted afterwards, those with a face that is said to be made neutral by a partly filled plane, or with a warning of a field, did no better than predicting no change, and those with a gap of over 6 eV were about 1.2 eV off. The work and the dipole are unchecked. About a fifth of the library was added after this comparison: most of its magnets, ordered alloys and semimetals, every crystal of over 24 atoms, and those with Pr, Nd or a noble gas.", "properties": {"valence offset": {"bar": "missed, with a mean error in a change of 0.92 eV, against a bar of 0.35 and 1.76 for predicting no change", "least_change_taken_as_resolved": "0.95 eV"}, "conduction offset": {"bar": "missed, with a mean error in a change of 0.70 eV, against a bar of 0.35 and 1.42 for predicting no change", "least_change_taken_as_resolved": "0.95 eV"}}}, "known_limit": "Our DFT code often warns that a k-mesh, which is shifted off Γ, lacks the crystal's symmetry. For 107 bulk crystals with that warning, the HSE06 gaps were within 0.1 eV of VASP's. Its effect on the slabs is untested.", "warnings": ["Nothing tests how far the two crystals would react in time, or whether this interface could be grown. Other faces, endings or oxygen contents can give very different values."], "caution": "Some of these results are doubtful; see the notes after them.", "substrate": {"formula": "InF3", "space_group": "R-3c", "lattice_lengths_A": [5.083, 5.083, 14.821], "face": "(01-12)", "cells_in_the_ending": 1, "outer_planes_before_relaxing": "F, F₂ at 1.3 Å, In₂ at 1.9 Å, F₂ at 2.5 Å (the cut goes through a plane of F₂, and leaves it partly filled, with F)", "on_the_relaxed_bare_face": "each element's outermost atom lies at a depth of 0.0 Å for F and 1.3 Å for In", "hse06_gap_eV": 6.44, "r2scan_rvv10_gap_without_spin_orbit_coupling_eV": 5.05, "spin_orbit_coupling_included": true, "bare_ionisation_energy_eV": 10.69, "bare_electron_affinity_eV": 4.25}, "film": {"formula": "Ba3Nb2O8", "space_group": "R-3m", "lattice_lengths_A": [6.006, 6.006, 21.349], "face": "(0001)", "cells_in_the_ending": 1, "outer_planes_before_relaxing": "Ba, O₃ at 0.7 Å, Nb at 1.3 Å, O at 2.6 Å", "on_the_relaxed_bare_face": "each element's outermost atom lies at a depth of 0.0 Å for Ba, 0.5 Å for O and 1.2 Å for Nb", "note": "The lattice lengths are the unstrained crystal's, and the bare levels the strained film's.", "hse06_gap_eV": 6.19, "r2scan_rvv10_gap_without_spin_orbit_coupling_eV": 5.23, "spin_orbit_coupling_included": true, "bare_ionisation_energy_eV": 5.28, "bare_electron_affinity_eV": -0.91}, "fit": "2 cells of Ba₃Nb₂O₈(0001) on 2 of InF₃(01-12), with [1-210] along [01-1-1], in 58.4 Å² and 158 atoms; the film is strained by −2.3% and −4.3% in the plane and +2.6% along its normal", "values": {"valence_offset_eV": 3.03, "conduction_offset_eV": 2.78, "work_of_separation_J_per_m2": 0.56, "shortest_distance_across_A": 2.09, "interface_dipole_eV": -2.38, "alignment": "staggered (type II), with the lower conduction edge in InF₃ and the higher valence edge in Ba₃Nb₂O₈"}, "standard_errors": {}, "definitions": {"valence_offset_eV": "The film's valence edge less the substrate's.", "conduction_offset_eV": "The film's conduction edge less the substrate's.", "work_of_separation_J_per_m2": "The energy to part the interface into two relaxed slabs, with the film still strained.", "shortest_distance_across_A": "The shortest distance between an atom of the substrate and one of the film.", "interface_dipole_eV": "How far joining raises the film's levels against the substrate's, from where a common vacuum level puts them."}, "search": ["the learned potential PET-MAD, with D3's dispersion, relaxed 32 placings, and has a work of separation of 0.55 J/m² for the first joined cell, against its own bare slabs", "InF₃ ends, before relaxing and in one cell of its face, in F, F₂ at 1.3 Å, In₂ at 1.9 Å, F₂ at 2.5 Å (the cut goes through a plane of F₂, and leaves it partly filled, with F)", "Ba₃Nb₂O₈ ends, before relaxing and in one cell of its face, in Ba, O₃ at 0.7 Å, Nb at 1.3 Å, O at 2.6 Å"], "other_endings": [], "bonding": "shortest distance across 2.09 Å (O–In, the film's atom first); contacts within 1.17 times their covalent radii and 0.7 Å of both atoms' shortest: O–In 1.7 per nm² at 2.09 Å, Ba–F 8.6 per nm² at 2.65–3.02 Å", "structure": {"cell_A": [[0.0, 5.746, 0.0], [-10.165, 0.0, 0.0], [0.0, 0.0, 56.0]], "symbols": "F F F In In F F F F F F In In F F F F F F In In F F F F F F In In F F F F F F In In F F F F F F In In F F F F F F In In F F F F F F In In F F F F F F In In F F F F F F In In F F F Ba O O O Nb O Ba O Nb O O O Ba Ba O O O Nb O Ba O Nb O O O Ba Ba O O O Nb O Ba O Nb O O O Ba Ba O O O Nb O Ba O Nb O O O Ba Ba O O O Nb O Ba O Nb O O O Ba Ba O O O Nb O Ba O Nb O O O Ba", "substrate_atoms": 80, "positions_from_the_learned_potential_A": [[-3.43, 5.46, 7.62], [-0.82, 0.68, 8.88], [-1.53, 3.51, 8.79], [-2.54, 5.3, 9.34], [-5.11, 2.41, 9.59], [-4.16, 4.13, 10.07], [-3.38, 1.41, 10.0], [-0.89, 2.15, 11.43], [-1.83, 5.04, 11.31], [-3.43, 2.97, 12.67], [-4.21, 0.09, 12.67], [-5.08, 1.88, 13.27], [-2.54, 4.75, 13.27], [-1.67, 0.8, 13.87], [-0.87, 3.67, 13.87], [-3.35, 4.44, 15.17], [-4.28, 1.56, 15.17], [-0.87, 5.2, 16.46], [-1.67, 2.33, 16.46], [-2.54, 4.12, 17.06], [-5.08, 1.25, 17.06], [-4.21, 3.04, 17.66], [-3.41, 0.17, 17.66], [-0.81, 0.94, 18.95], [-1.74, 3.81, 18.95], [-3.41, 1.71, 20.24], [-4.21, 4.58, 20.24], [-5.08, 0.63, 20.84], [-2.55, 3.5, 20.84], [-1.74, 5.36, 21.32], [-0.88, 2.4, 21.4], [-3.35, 3.16, 22.74], [-4.27, 0.28, 22.74], [-0.96, 4.11, 23.47], [-1.47, 1.35, 24.59], [-2.45, 3.21, 24.62], [-5.18, 0.33, 24.62], [-3.97, 1.95, 25.23], [-3.66, 4.82, 25.22], [-1.22, 4.33, 25.93], [-8.52, 5.46, 7.62], [-5.9, 0.68, 8.88], [-6.62, 3.51, 8.79], [-7.62, 5.3, 9.34], [-0.03, 2.41, 9.59], [-9.24, 4.13, 10.07], [-8.46, 1.41, 10.0], [-5.97, 2.15, 11.43], [-6.92, 5.04, 11.31], [-8.51, 2.97, 12.67], [-9.29, 0.09, 12.67], [-10.17, 1.88, 13.27], [-7.62, 4.75, 13.27], [-6.76, 0.8, 13.87], [-5.95, 3.67, 13.87], [-8.43, 4.44, 15.17], [-9.36, 1.56, 15.17], [-5.95, 5.2, 16.46], [-6.76, 2.33, 16.46], [-7.62, 4.12, 17.06], [-10.17, 1.25, 17.06], [-9.3, 3.04, 17.66], [-8.49, 0.17, 17.66], [-5.89, 0.94, 18.95], [-6.82, 3.81, 18.95], [-8.49, 1.71, 20.24], [-9.3, 4.58, 20.24], [-0.0, 0.62, 20.83], [-7.62, 3.49, 20.83], [-6.74, 5.28, 21.41], [-5.88, 2.48, 21.32], [-8.34, 3.28, 22.79], [-9.46, 0.41, 22.79], [-6.16, 4.22, 24.59], [-6.67, 1.24, 23.46], [-7.59, 2.69, 24.64], [-0.04, 5.56, 24.64], [-9.07, 1.41, 25.35], [-8.72, 4.28, 25.36], [-6.42, 1.46, 25.93], [-6.33, 3.91, 48.38], [-3.51, 2.28, 47.78], [-4.1, 5.18, 47.8], [-6.36, 1.35, 47.75], [-2.97, 3.9, 47.11], [-6.37, 3.93, 45.9], [-4.65, 1.02, 45.64], [-3.04, 3.93, 45.25], [-6.38, 3.91, 44.04], [-5.52, 5.38, 43.37], [-5.52, 2.43, 43.37], [-3.02, 1.04, 43.38], [-2.99, 3.91, 42.69], [-4.68, 1.03, 41.2], [-2.14, 5.3, 40.52], [-2.16, 2.51, 40.52], [-4.65, 3.91, 40.51], [-6.37, 3.91, 39.85], [-4.66, 1.03, 38.6], [-2.99, 3.91, 38.3], [-1.31, 1.03, 38.0], [-4.69, 1.03, 36.75], [-3.83, 2.51, 36.07], [-3.82, 5.31, 36.07], [-1.33, 3.91, 36.08], [-1.3, 1.03, 35.39], [-2.98, 3.91, 33.9], [-5.53, 5.3, 33.23], [-5.55, 2.51, 33.22], [-2.96, 1.04, 33.21], [-4.68, 1.03, 32.56], [-2.88, 3.86, 31.33], [-1.34, 1.07, 30.96], [-4.66, 0.98, 30.7], [-3.0, 3.92, 29.47], [-2.44, 5.53, 28.79], [-1.91, 2.64, 28.74], [-4.71, 3.62, 28.85], [-4.71, 1.03, 28.23], [-1.25, 1.04, 48.38], [-8.6, 5.15, 47.78], [-9.18, 2.3, 47.8], [-1.27, 4.22, 47.75], [-8.05, 1.03, 47.11], [-1.28, 1.06, 45.9], [-9.74, 3.89, 45.64], [-8.12, 1.06, 45.25], [-1.3, 1.03, 44.04], [-0.44, 2.51, 43.37], [-0.43, 5.31, 43.37], [-8.1, 3.91, 43.38], [-8.08, 1.03, 42.69], [-9.76, 3.91, 41.2], [-7.22, 2.43, 40.52], [-7.24, 5.38, 40.52], [-9.73, 1.04, 40.51], [-1.29, 1.04, 39.85], [-9.75, 3.9, 38.6], [-8.07, 1.03, 38.3], [-6.39, 3.91, 38.0], [-9.77, 3.9, 36.75], [-8.91, 5.38, 36.07], [-8.9, 2.43, 36.07], [-6.41, 1.04, 36.08], [-6.38, 3.91, 35.39], [-8.06, 1.03, 33.9], [-0.45, 2.43, 33.23], [-0.46, 5.38, 33.22], [-8.04, 3.91, 33.21], [-9.76, 3.91, 32.56], [-7.95, 0.97, 31.33], [-6.42, 3.95, 30.96], [-9.75, 3.85, 30.7], [-8.08, 1.05, 29.47], [-7.53, 2.66, 28.8], [-6.98, 5.52, 28.73], [-9.79, 0.74, 28.85], [-9.8, 3.91, 28.23]], "relaxed_positions_A": [[-3.43, 5.46, 7.62], [-0.82, 0.68, 8.88], [-1.53, 3.51, 8.79], [-2.54, 5.3, 9.34], [-5.11, 2.41, 9.59], [-4.16, 4.13, 10.07], [-3.38, 1.41, 10.0], [-0.89, 2.15, 11.43], [-1.83, 5.04, 11.31], [-3.43, 2.97, 12.67], [-4.21, 0.09, 12.67], [-5.08, 1.88, 13.27], [-2.54, 4.75, 13.27], [-1.67, 0.8, 13.87], [-0.87, 3.67, 13.87], [-3.35, 4.44, 15.17], [-4.28, 1.56, 15.17], [-0.87, 5.2, 16.46], [-1.67, 2.33, 16.46], [-2.54, 4.12, 17.06], [-5.08, 1.25, 17.06], [-4.21, 3.04, 17.66], [-3.41, 0.17, 17.66], [-0.81, 0.94, 18.95], [-1.74, 3.81, 18.95], [-3.41, 1.71, 20.24], [-4.21, 4.58, 20.24], [-5.08, 0.63, 20.8], [-2.58, 3.49, 20.95], [-1.65, 5.29, 21.44], [-0.87, 2.41, 21.41], [-3.24, 3.28, 22.95], [-4.15, 0.29, 22.63], [-0.95, 4.02, 23.9], [-1.6, 1.38, 24.36], [-2.47, 3.18, 25.09], [-5.17, 0.26, 24.38], [-4.19, 1.9, 25.2], [-3.78, 4.89, 25.42], [-0.98, 5.05, 26.23], [-8.52, 5.46, 7.62], [-5.9, 0.68, 8.88], [-6.62, 3.51, 8.79], [-7.62, 5.3, 9.34], [-0.03, 2.41, 9.59], [-9.24, 4.13, 10.07], [-8.46, 1.41, 10.0], [-5.97, 2.15, 11.43], [-6.92, 5.04, 11.31], [-8.51, 2.97, 12.67], [-9.29, 0.09, 12.67], [-10.17, 1.88, 13.27], [-7.62, 4.75, 13.27], [-6.76, 0.8, 13.87], [-5.95, 3.67, 13.87], [-8.43, 4.44, 15.17], [-9.36, 1.56, 15.17], [-5.95, 5.2, 16.46], [-6.76, 2.33, 16.46], [-7.62, 4.12, 17.06], [-10.17, 1.25, 17.06], [-9.3, 3.04, 17.66], [-8.49, 0.17, 17.66], [-5.89, 0.94, 18.95], [-6.82, 3.81, 18.95], [-8.49, 1.71, 20.24], [-9.3, 4.58, 20.24], [-0.01, 0.62, 20.82], [-7.62, 3.49, 20.8], [-6.71, 5.25, 21.42], [-5.85, 2.52, 21.25], [-8.43, 3.28, 22.7], [-9.38, 0.43, 22.77], [-6.08, 4.14, 24.3], [-6.64, 1.28, 23.29], [-7.57, 2.72, 24.49], [-0.06, 5.77, 24.6], [-9.18, 1.72, 25.33], [-8.59, 4.43, 25.23], [-6.58, 1.25, 25.73], [-6.37, 3.67, 47.99], [-3.55, 2.04, 47.38], [-4.13, 4.94, 47.41], [-6.39, 1.11, 47.35], [-3.0, 3.66, 46.72], [-6.4, 3.69, 45.51], [-4.69, 0.78, 45.25], [-3.07, 3.69, 44.86], [-6.41, 3.67, 43.65], [-5.56, 5.14, 42.98], [-5.55, 2.19, 42.98], [-3.05, 0.8, 42.99], [-3.03, 3.67, 42.3], [-4.71, 0.8, 40.81], [-2.18, 5.07, 40.13], [-2.19, 2.27, 40.13], [-4.68, 3.67, 40.12], [-6.4, 3.67, 39.45], [-4.7, 0.79, 38.21], [-3.02, 3.67, 37.9], [-1.34, 0.8, 37.6], [-4.72, 0.79, 36.35], [-3.86, 2.27, 35.68], [-3.86, 5.07, 35.68], [-1.36, 3.67, 35.69], [-1.33, 0.79, 35.0], [-3.02, 3.67, 33.51], [-5.56, 5.07, 32.83], [-5.58, 2.27, 32.83], [-2.99, 0.8, 32.82], [-4.73, 0.8, 32.16], [-2.76, 3.13, 30.41], [-1.26, 0.86, 30.64], [-5.06, 0.68, 30.35], [-2.99, 3.76, 28.67], [-2.66, 5.54, 28.67], [-2.19, 2.86, 27.13], [-4.77, 3.67, 28.35], [-4.97, 0.85, 27.86], [-1.29, 0.8, 47.99], [-8.63, 4.92, 47.38], [-9.21, 2.06, 47.41], [-1.31, 3.98, 47.35], [-8.09, 0.79, 46.72], [-1.32, 0.82, 45.51], [-9.77, 3.65, 45.25], [-8.16, 0.82, 44.86], [-1.33, 0.79, 43.65], [-0.47, 2.27, 42.98], [-0.47, 5.07, 42.98], [-8.14, 3.67, 42.99], [-8.11, 0.79, 42.3], [-9.79, 3.67, 40.81], [-7.26, 2.19, 40.13], [-7.27, 5.14, 40.13], [-9.77, 0.8, 40.12], [-1.32, 0.8, 39.45], [-9.78, 3.67, 38.21], [-8.1, 0.79, 37.9], [-6.43, 3.67, 37.6], [-9.81, 3.67, 36.35], [-8.94, 5.14, 35.68], [-8.94, 2.19, 35.68], [-6.44, 0.8, 35.69], [-6.42, 3.67, 35.0], [-8.1, 0.8, 33.51], [-0.48, 2.19, 32.83], [-0.5, 5.14, 32.83], [-8.07, 3.67, 32.82], [-9.78, 3.68, 32.14], [-8.36, 0.48, 31.01], [-6.39, 3.74, 30.56], [-9.82, 3.55, 30.29], [-8.21, 0.72, 29.17], [-7.3, 2.22, 28.62], [-7.34, 5.06, 28.38], [-9.89, 0.86, 28.44], [-9.56, 3.54, 27.72]], "largest_force_eV_per_A": 0.058}, "notes_on_the_results": {"warnings": ["InF₃'s bare levels, and so the dipole, are those of its partly filled plane, and may be far from a real surface's. So may the line-up, where the crystals hardly bond.", "The joined cell has rearranged, moving an atom of F in InF₃ by 2.6 Å and an atom of O in Ba₃Nb₂O₈ by 1.4 Å, and another search could end elsewhere.", "Alone, the slab of InF₃ has rearranged, moving an atom of F by 1.9 Å. Its bare levels are that slab's, and the work is measured against it.", "The calculated cell of InF₃ differs in shape from its measured one by over 5%, so the fit and the strains may not be the real crystal's.", "The comparison with measurements had each search's own bare slabs and joined cell, so it doesn't test a work that is found this way."]}, "run_times": ["structure search with the learned potential PET-MAD and D3 (158 atoms): 350 s on 16 vCPUs (AMD EPYC).", "r²SCAN+rVV10 potentials and edges of a bulk crystal in our DFT code, 2 runs (8 to 13 atoms): 6 to 10 s each on 16 vCPUs (AMD EPYC).", "HSE06 band edges of a bulk crystal in our DFT code, 2 runs (8 to 13 atoms): 8 to 11 s each on 16 vCPUs (AMD EPYC, Intel Xeon).", "r²SCAN+rVV10 relaxation of a slab in our DFT code, 3 runs (78 to 158 atoms): 99 to 535 s each on 16 vCPUs (AMD EPYC).", "r²SCAN+rVV10 single point of a slab in our DFT code, 3 runs (78 to 158 atoms): 20 to 268 s each on 16 vCPUs (AMD EPYC, Intel Xeon).", "r²SCAN+rVV10 single point of a slab in our DFT code, 2 runs (158 atoms): 162 to 270 s each on 16 vCPUs (Intel Xeon).", "r²SCAN+rVV10 single point of a slab in our DFT code, 2 runs (78 to 80 atoms): 64 to 112 s each on 8 vCPUs (AMD EPYC, Intel Xeon).", "potentials and band edges of a bulk crystal in our DFT code, in r²SCAN+rVV10, 2 runs (8 to 13 atoms): 5 s each on 16 vCPUs (AMD EPYC).", "search of a film's placings with the learned potential PET-MAD and D3 (158 atoms): 65 s on 16 vCPUs (Intel Xeon).", "r²SCAN+rVV10 relaxation of a slab in our DFT code (158 atoms): 548 s on 32 vCPUs (AMD EPYC).", "HSE06 band edges of InF₃, at listed points and over the zone, in our DFT code (8 atoms): 15 s on 16 vCPUs (Intel Xeon).", "HSE06 band edges of Ba₃Nb₂O₈, at listed points and over the zone, in our DFT code (13 atoms): 20 s on 16 vCPUs (AMD EPYC)."]}